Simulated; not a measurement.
{"formula": "C16H12Cu2HgI4N2S", "space_group": "C2/c", "property": "electric field gradients and quadrupole couplings", "method": {"name": "r²SCAN+rVV10", "program": "dft", "known_error": "These runs use's own PAW data, which differ from the ground state's."}, "notes": ["The gradients are for atoms at rest. Vzz is the tensor's principal value of largest size. A coupling is the size of eQVzz/h, for the isotope's tabulated quadrupole moment Q (Stone, IAEA, INDC(NDS)-0833, 2021). A site's number counts its element's sites in the structure's order.", "Spin–orbit coupling is left out, which can move the gradients at and beside Hg and I. In our tests it moved some heavy elements' by next to nothing, and Bi's in Bi₂Se₃ by over half.", "We haven't compared a gradient at Hg with measurement, so the known error doesn't cover it.", "Our tests had no ²H, and no ¹⁴N in a molecule. Where water or a CH₃, NH₃ or NH₄ group turns, a measured coupling is an average, and can be far smaller.", "The remaining notes are on the crystal's structure and ground state.", "r²SCAN binds monovalent Cu in halides too weakly against divalent Cu and the metal, by 0.3 to 0.5 eV for each Cu atom in our tests against measurement. So it makes the real CuCl, CuBr and CuI unstable, and halides with less Cu too stable.", "r²SCAN+rVV10 puts Cu's and Ag's filled d levels too high, so such a compound's gap is typically 0.6 to 1.1 eV too narrow, and can close."], "caution": "Some of these results are doubtful; see the notes after them.", "values": {"sites": {"N": {"Vzz_1e21_V_per_m2": -5.41, "asymmetry": 0.23, "isotope": "14N", "quadrupole_coupling_size_MHz": 2.67, "highest_NQR_line_MHz": 2.16}, "H1": {"Vzz_1e21_V_per_m2": 2.7, "asymmetry": 0.07, "isotope": "2H", "quadrupole_coupling_size_MHz": 0.187, "highest_NQR_line_MHz": 0.143}, "H2": {"Vzz_1e21_V_per_m2": 2.57, "asymmetry": 0.03, "isotope": "2H", "quadrupole_coupling_size_MHz": 0.177, "highest_NQR_line_MHz": 0.134}, "H3": {"Vzz_1e21_V_per_m2": 2.56, "asymmetry": 0.03, "isotope": "2H", "quadrupole_coupling_size_MHz": 0.177, "highest_NQR_line_MHz": 0.134}, "H4": {"Vzz_1e21_V_per_m2": 2.69, "asymmetry": 0.07, "isotope": "2H", "quadrupole_coupling_size_MHz": 0.186, "highest_NQR_line_MHz": 0.143}, "H5": {"Vzz_1e21_V_per_m2": 2.69, "asymmetry": 0.07, "isotope": "2H", "quadrupole_coupling_size_MHz": 0.186, "highest_NQR_line_MHz": 0.143}, "H6": {"Vzz_1e21_V_per_m2": 2.75, "asymmetry": 0.07, "isotope": "2H", "quadrupole_coupling_size_MHz": 0.19, "highest_NQR_line_MHz": 0.146}, "Cu": {"Vzz_1e21_V_per_m2": -4.18, "asymmetry": 0.29, "isotope": "63Cu", "quadrupole_coupling_size_MHz": 22.2, "highest_NQR_line_MHz": 11.3}, "Hg": {"Vzz_1e21_V_per_m2": 15.6, "asymmetry": 0.26, "Vzz_axis": "along a", "isotope": "201Hg", "quadrupole_coupling_size_MHz": 146, "highest_NQR_line_MHz": 73.9}, "C1": {"Vzz_1e21_V_per_m2": 3.28, "asymmetry": 0.29}, "C2": {"Vzz_1e21_V_per_m2": 2.95, "asymmetry": 0.33}, "C3": {"Vzz_1e21_V_per_m2": 3.32, "asymmetry": 0.05}, "C4": {"Vzz_1e21_V_per_m2": 2.92, "asymmetry": 0.55}, "C5": {"Vzz_1e21_V_per_m2": -2.21, "asymmetry": 0.21}, "C6": {"Vzz_1e21_V_per_m2": -4.04, "asymmetry": 0.07}, "C7": {"Vzz_1e21_V_per_m2": 3.28, "asymmetry": 0.07}, "C8": {"Vzz_1e21_V_per_m2": 3.31, "asymmetry": 0.29}, "S": {"Vzz_1e21_V_per_m2": -18.9, "asymmetry": 0.65, "isotope": "33S", "quadrupole_coupling_size_MHz": 31.6, "highest_NQR_line_MHz": 16.9}, "I1": {"Vzz_1e21_V_per_m2": 39.9, "asymmetry": 0.85, "isotope": "127I", "quadrupole_coupling_size_MHz": 663, "highest_NQR_line_MHz": 180}, "I2": {"Vzz_1e21_V_per_m2": 39.4, "asymmetry": 0.67, "isotope": "127I", "quadrupole_coupling_size_MHz": 656, "highest_NQR_line_MHz": 183}}}, "structure": {"cell": {"a": 9.789, "b": 14.061, "c": 16.13, "beta": 95.59}, "sites": [["N", "8f", 0.23, 0.2276, 0.3105], ["H", "8f", 0.0619, 0.1817, 0.0915], ["H", "8f", 0.0763, 0.0022, 0.8437], ["H", "8f", 0.1, 0.0125, 0.1958], ["H", "8f", 0.1374, 0.1127, 0.963], ["H", "8f", 0.1412, 0.3791, 0.5033], ["H", "8f", 0.2178, 0.4419, 0.3727], ["Cu", "8f", 0.1948, 0.2088, 0.7774], ["Hg", "4e", 0, 0.5392, 0.25], ["C", "8f", 0.0128, 0.1539, 0.4563], ["C", "8f", 0.023, 0.0375, 0.6681], ["C", "8f", 0.0288, 0.1161, 0.9711], ["C", "8f", 0.0676, 0.0811, 0.5909], ["C", "8f", 0.1528, 0.1552, 0.4447], ["C", "8f", 0.1953, 0.1938, 0.3704], ["C", "8f", 0.207, 0.0844, 0.5791], ["C", "8f", 0.2507, 0.1198, 0.5062], ["S", "4e", 0, 0.8742, 0.25], ["I", "8f", 0.1248, 0.3434, 0.8783], ["I", "8f", 0.1297, 0.4104, 0.1445]], "relaxed_in": "r²SCAN+rVV10", "starting_structure": "a measured one from the Crystallography Open Database"}, "ground_state": {"method": "r²SCAN+rVV10", "program": "dft", "energy_above_hull_meV_per_atom": 214, "magnetic_order": "none"}, "notes_on_the_results": {"notes": ["Where the asymmetry is near 1, Vzz's sign and axis say little."]}, "run_times": {"this_property": ["r²SCAN+rVV10 single point with electric field gradients (76 atoms, 45 k-points): 4.2 min on 4 vCPUs (Intel Xeon)."]}}